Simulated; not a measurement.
{"formula": "Li2Ni(CO3)2", "space_group": "P2_1/c", "property": "orbital make-up of the electronic states", "method": {"name": "r²SCAN+U (U = 2.4 eV on Ni), with Löwdin's projections of the states", "program": "our DFT code", "known_error": "In our tests on eleven compounds of Cr to Ni, VASP's U, which acts on other orbitals than our DFT code's, gave the d states 1 to 9 points more of the valence edge, in one made the lowest empty state another band's, and moved the d states' centre up by up to 0.4 eV and the anion's p down by up to 0.6 in the five where those were compared, while another choice of orbitals often changes a share by 10 to 60% of itself."}, "notes": ["Our DFT code projects the states on free atoms' orbitals, made orthogonal by Löwdin's method, and our own script averages over energy, so counts and shares are approximate.", "A shell's centre is the mean energy of the middle 80% of its filled states, over all its element's atoms, and its marks are the means around their 10% and 90% points. Its count includes its share of the bonds, so a formally empty shell has one too.", "What a shell has below the lowest energy that is counted, as in the 2s bands of N, O and F, is left out, so its count can be short.", "Energies are from the valence-band top, and states are counted down to −12 eV. A shell may have gaps between its marks, so its centre is a mean and needn't be a level. Weight in a distant band can pull a mark far out, and the centre too.", "The U lowers the filled states of the shell that it acts on and raises the empty ones, so these figures depend on its size.", "The shares of the highest filled and the lowest empty state are means over any states that are degenerate with them. Those within 0.3 eV can differ, since a flatter band nearby can outweigh that state.", "The rest of the states lies in shells that aren't named, such as most elements' outer s, or in no orbital, as between the atoms. Most metals' empty p shells aren't projected on, so their neighbours' counts and shares take in part of that weight.", "The remaining notes are on the crystal's structure and ground state.", "In our tests on oxides of divalent Mn or Ni, the gap in r²SCAN with a U was mostly too narrow, by up to 1.8 eV.", "r²SCAN+U can choose the wrong magnetic order, or give one to a crystal that really has none."], "caution": "The crystal's structure or ground state is in some doubt; see the notes after the results.", "values": {"filled_shells": {"Ni 3d": {"electrons_per_atom": 8.2, "centre_eV": -2.62, "lower_mark_eV": -5.2, "upper_mark_eV": -1.1}, "C 2p": {"electrons_per_atom": 1.4, "centre_eV": -6.6, "lower_mark_eV": -7.4, "upper_mark_eV": -4.8}, "O 2p": {"electrons_per_atom": 4.8, "centre_eV": -3.74, "lower_mark_eV": -7.6, "upper_mark_eV": -1.1}}, "shares_within_0.3_eV_of_the_valence_band_top_percent": {"O 2p": 81, "Ni 3d": 18, "the rest": 1}, "shares_within_0.3_eV_of_the_conduction_band_bottom_percent": {"Ni 3d": 82, "O 2p": 13, "C 2p": 3, "the rest": 3}, "shares_of_the_highest_filled_state_percent": {"O 2p": 82, "Ni 3d": 17, "the rest": 1}, "shares_of_the_lowest_empty_state_percent": {"Ni 3d": 79, "O 2p": 11, "C 2p": 7, "the rest": 3}, "other_spins_edge_below_the_valence_band_top_eV": 0.76, "other_spins_edge_above_the_conduction_band_bottom_eV": 1.66, "top_and_bottom_have_opposite_spins": true}, "structure": {"cell": {"a": 5.044, "b": 7.728, "c": 6.125, "beta": 112.79}, "sites": [["Li", "4e", 0.3563, 0.0524, 0.662], ["Ni", "2a", 0, 0, 0], ["C", "4e", 0.1531, 0.7377, 0.8674], ["O", "4e", 0.088, 0.2452, 0.6073], ["O", "4e", 0.256, 0.5911, 0.8363], ["O", "4e", 0.2904, 0.6199, 0.3835]], "relaxed_in": "r²SCAN+U (U = 2.4 eV on Ni)", "starting_structure": "a calculated one from the Materials Project"}, "ground_state": {"method": "r²SCAN+U", "program": "our DFT code", "energy_above_hull_meV_per_atom": 55, "magnetic_order": "ferromagnetic", "kind_of_order_is_decided_in_this_method": false}, "notes_on_the_results": {"notes": ["The remaining notes are on the crystal's structure and ground state.", "The crystal's relaxation began in space group P1 with 22 atoms in the primitive cell, and ended within 0.03 Å of the higher symmetry of space group P2_1/c.", "The magnetic order is undecided, since the lowest states are too close to rank with confidence."]}, "run_times": {"this_property": ["Our DFT code, r²SCAN+U single point with density of states (22 atoms, 120 k-points, 840-point k-mesh for the density of states, spin-polarised): 2.1 min on 16 vCPUs (Intel Xeon)."]}}